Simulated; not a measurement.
{"formula": "Bi2S6O21", "space_group": "P-1", "property": "electric field gradients and quadrupole couplings", "method": {"name": "r²SCAN", "program": "dft", "known_error": "In our tests on 74 crystals, 83 quadrupole couplings of various elements lay typically 10% from the measured ones, and within 25% four times in five, though small ones can be far off."}, "notes": ["The gradients are for atoms at rest. Vzz is the tensor's principal value of largest size. A coupling is the size of eQVzz/h, for the isotope's tabulated quadrupole moment Q (Stone, IAEA, INDC(NDS)-0833, 2021, and for Bi arXiv:2503.19488). A site's number counts its element's sites in the structure's order. The gradients are calculated with harder PAW data than usual, which can change the gradients at elements other than Bi by about a tenth.", "Spin–orbit coupling is left out, which can move the gradients at and beside Bi. In our tests it moved some heavy elements' by next to nothing, and Bi's in Bi₂Se₃ by over half.", "The remaining notes are on the crystal's structure and ground state.", "With spin–orbit coupling a gap in r²SCAN is usually too narrow, so it needn't be nearer the real one than the gap without."], "caution": "Some of these results are doubtful; see the notes after them.", "values": {"sites": {"Bi1": {"Vzz_1e21_V_per_m2": -11.3, "asymmetry": 0.82, "Vzz_axis": "towards a neighbouring O", "isotope": "209Bi", "quadrupole_coupling_size_MHz": 115, "highest_NQR_line_MHz": 18.1}, "Bi2": {"Vzz_1e21_V_per_m2": 12.0, "asymmetry": 0.71, "Vzz_axis": "at 61° to its shortest bond (to O)", "isotope": "209Bi", "quadrupole_coupling_size_MHz": 122, "highest_NQR_line_MHz": 19.5}, "S1": {"Vzz_1e21_V_per_m2": 6.81, "asymmetry": 0.05, "isotope": "33S", "quadrupole_coupling_size_MHz": 11.4, "highest_NQR_line_MHz": 5.72}, "S2": {"Vzz_1e21_V_per_m2": 6.5, "asymmetry": 0.04, "isotope": "33S", "quadrupole_coupling_size_MHz": 10.9, "highest_NQR_line_MHz": 5.45}, "S3": {"Vzz_1e21_V_per_m2": 8.19, "asymmetry": 0.3, "isotope": "33S", "quadrupole_coupling_size_MHz": 13.7, "highest_NQR_line_MHz": 6.98}, "S4": {"Vzz_1e21_V_per_m2": 9.42, "asymmetry": 0.51, "isotope": "33S", "quadrupole_coupling_size_MHz": 15.8, "highest_NQR_line_MHz": 8.24}, "S5": {"Vzz_1e21_V_per_m2": 7.73, "asymmetry": 0.23, "isotope": "33S", "quadrupole_coupling_size_MHz": 13.0, "highest_NQR_line_MHz": 6.54}, "S6": {"Vzz_1e21_V_per_m2": 8.84, "asymmetry": 0.38, "isotope": "33S", "quadrupole_coupling_size_MHz": 14.8, "highest_NQR_line_MHz": 7.6}, "O1": {"Vzz_1e21_V_per_m2": 13.9, "asymmetry": 0.25, "isotope": "17O", "quadrupole_coupling_size_MHz": 8.63, "highest_NQR_line_MHz": 2.56}, "O2": {"Vzz_1e21_V_per_m2": 13.5, "asymmetry": 0.26, "isotope": "17O", "quadrupole_coupling_size_MHz": 8.37, "highest_NQR_line_MHz": 2.48}, "O3": {"Vzz_1e21_V_per_m2": 16.6, "asymmetry": 0.85, "isotope": "17O", "quadrupole_coupling_size_MHz": 10.3, "highest_NQR_line_MHz": 2.79}, "O4": {"Vzz_1e21_V_per_m2": 14.0, "asymmetry": 0.16, "isotope": "17O", "quadrupole_coupling_size_MHz": 8.68, "highest_NQR_line_MHz": 2.59}, "O5": {"Vzz_1e21_V_per_m2": 14.0, "asymmetry": 0.09, "isotope": "17O", "quadrupole_coupling_size_MHz": 8.64, "highest_NQR_line_MHz": 2.59}, "O6": {"Vzz_1e21_V_per_m2": 13.7, "asymmetry": 0.13, "isotope": "17O", "quadrupole_coupling_size_MHz": 8.46, "highest_NQR_line_MHz": 2.53}, "O7": {"Vzz_1e21_V_per_m2": 14.0, "asymmetry": 0.28, "isotope": "17O", "quadrupole_coupling_size_MHz": 8.67, "highest_NQR_line_MHz": 2.56}, "O8": {"Vzz_1e21_V_per_m2": 13.2, "asymmetry": 0.22, "isotope": "17O", "quadrupole_coupling_size_MHz": 8.2, "highest_NQR_line_MHz": 2.44}, "O9": {"Vzz_1e21_V_per_m2": 14.0, "asymmetry": 0.21, "isotope": "17O", "quadrupole_coupling_size_MHz": 8.64, "highest_NQR_line_MHz": 2.57}, "O10": {"Vzz_1e21_V_per_m2": 13.5, "asymmetry": 0.23, "isotope": "17O", "quadrupole_coupling_size_MHz": 8.38, "highest_NQR_line_MHz": 2.49}, "O11": {"Vzz_1e21_V_per_m2": 11.7, "asymmetry": 0.37, "isotope": "17O", "quadrupole_coupling_size_MHz": 7.22, "highest_NQR_line_MHz": 2.11}, "O12": {"Vzz_1e21_V_per_m2": 14.1, "asymmetry": 0.33, "isotope": "17O", "quadrupole_coupling_size_MHz": 8.71, "highest_NQR_line_MHz": 2.56}, "O13": {"Vzz_1e21_V_per_m2": 17.6, "asymmetry": 0.73, "isotope": "17O", "quadrupole_coupling_size_MHz": 10.9, "highest_NQR_line_MHz": 3.01}, "O14": {"Vzz_1e21_V_per_m2": 13.7, "asymmetry": 0.26, "isotope": "17O", "quadrupole_coupling_size_MHz": 8.46, "highest_NQR_line_MHz": 2.51}, "O15": {"Vzz_1e21_V_per_m2": 13.7, "asymmetry": 0.32, "isotope": "17O", "quadrupole_coupling_size_MHz": 8.48, "highest_NQR_line_MHz": 2.5}, "O16": {"Vzz_1e21_V_per_m2": 16.7, "asymmetry": 0.86, "isotope": "17O", "quadrupole_coupling_size_MHz": 10.3, "highest_NQR_line_MHz": 2.79}, "O17": {"Vzz_1e21_V_per_m2": 14.1, "asymmetry": 0.15, "isotope": "17O", "quadrupole_coupling_size_MHz": 8.74, "highest_NQR_line_MHz": 2.61}, "O18": {"Vzz_1e21_V_per_m2": 13.5, "asymmetry": 0.25, "isotope": "17O", "quadrupole_coupling_size_MHz": 8.38, "highest_NQR_line_MHz": 2.48}, "O19": {"Vzz_1e21_V_per_m2": 14.1, "asymmetry": 0.34, "isotope": "17O", "quadrupole_coupling_size_MHz": 8.73, "highest_NQR_line_MHz": 2.56}, "O20": {"Vzz_1e21_V_per_m2": 12.4, "asymmetry": 0.29, "isotope": "17O", "quadrupole_coupling_size_MHz": 7.7, "highest_NQR_line_MHz": 2.27}, "O21": {"Vzz_1e21_V_per_m2": 13.4, "asymmetry": 0.24, "isotope": "17O", "quadrupole_coupling_size_MHz": 8.29, "highest_NQR_line_MHz": 2.46}}}, "structure": {"cell": {"a": 6.623, "b": 10.239, "c": 11.662, "alpha": 90.78, "beta": 96.42, "gamma": 94.46}, "sites": [["Bi", "2i", 0.0821, 0.0926, 0.2639], ["Bi", "2i", 0.3326, 0.4138, 0.7196], ["S", "2i", 0.0811, 0.8112, 0.4512], ["S", "2i", 0.1413, 0.445, 0.2375], ["S", "2i", 0.172, 0.1672, 0.9296], ["S", "2i", 0.2024, 0.6686, 0.9063], ["S", "2i", 0.4268, 0.0694, 0.7732], ["S", "2i", 0.4587, 0.7022, 0.5398], ["O", "2i", 0.0028, 0.9105, 0.1305], ["O", "2i", 0.0054, 0.5088, 0.6904], ["O", "2i", 0.0236, 0.422, 0.1108], ["O", "2i", 0.0314, 0.8035, 0.569], ["O", "2i", 0.0747, 0.2476, 0.6344], ["O", "2i", 0.16, 0.9409, 0.42], ["O", "2i", 0.1761, 0.7762, 0.8259], ["O", "2i", 0.1833, 0.1665, 0.0529], ["O", "2i", 0.2061, 0.2969, 0.8826], ["O", "2i", 0.2148, 0.3203, 0.2733], ["O", "2i", 0.2257, 0.703, 0.0253], ["O", "2i", 0.2433, 0.0081, 0.7069], ["O", "2i", 0.2609, 0.7162, 0.442], ["O", "2i", 0.3059, 0.5424, 0.2217], ["O", "2i", 0.3455, 0.5789, 0.8708], ["O", "2i", 0.3702, 0.088, 0.9048], ["O", "2i", 0.3737, 0.6258, 0.6294], ["O", "2i", 0.4087, 0.0142, 0.2096], ["O", "2i", 0.4178, 0.3733, 0.5282], ["O", "2i", 0.4576, 0.1683, 0.426], ["O", "2i", 0.4846, 0.1992, 0.7338]], "relaxed_in": "r²SCAN", "starting_structure": "a calculated one from the Materials Project"}, "ground_state": {"method": "r²SCAN", "program": "dft", "energy_above_hull_meV_per_atom": 0, "magnetic_order": "none"}, "notes_on_the_results": {"notes": ["By Löwdin's projections, Bi1's p orbital along the axis of Vzz holds 0.44 electrons, and the two across it 0.41 each on average; Bi2's p orbital along the axis of Vzz holds 0.39 electrons, and the two across it 0.44 each on average. These counts move charge from anions to cations, so they compare only between sites with like neighbours, and to about 0.03 electron. So small an imbalance says little about the gradient.", "Where the asymmetry is near 1, Vzz's sign and axis say little.", "The remaining notes are on the crystal's structure and ground state.", "The ground state's band edges weren't searched for again with spin–orbit coupling, so its gap with that may be too wide.", "Without spin–orbit coupling, a wide gap in r²SCAN of an oxide of Bi is typically within about 10% of the measured edge of absorption."]}, "run_times": {"this_property": ["r²SCAN single point with electric field gradients (58 atoms, 60 k-points, 800 eV cutoff): 2.7 min on 16 vCPUs (AMD EPYC).", "r²SCAN single point (58 atoms, 60 k-points): 35 s on 16 vCPUs (AMD EPYC).", "Together these used 53 vCPU-minutes."]}}